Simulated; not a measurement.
{"formula": "PrMoO4", "space_group": "C2/c", "property": "effective masses", "method": {"name": "r²SCAN+U without spin–orbit coupling or phonons, as the bare bands' conductivity masses, averaged over each edge's carriers at 300 K", "program": "Our DFT code and BoltzTraP2 26.3.1"}, "notes": ["A carrier's mass is the harmonic mean over directions.", "The distance to the next band is the least at one k-point, among the states within 0.1 eV of the edge.", "The masses are averaged over magnetic domains.", "Real 4f levels, which are left out, can lie within the gap, and then take the place of a band edge.", "The moments are held in their order, which a real crystal may have lost at 300 K. Another order, even of nearly the same energy, can halve or double a heavy mass.", "These masses can depend strongly on the U, and with the same U two codes differed by a quarter in one of our tests. Real carriers in such a crystal may hop as small polarons, which are left out.", "The remaining notes are on the crystal's structure and ground state.", "Pr is calculated as trivalent, with its 4f electrons held in the core, so their moment and levels are left out. Its PAW file is pslibrary's, regenerated with an added f projector that was set by agreement with VASP.", "Pr's filled 4f level can really lie above the anions' bands, and narrow the gap greatly.", "The gap in r²SCAN+U may be too narrow, but a U on Mo or W can also open a gap in a crystal that is really a metal.", "r²SCAN+U can choose the wrong magnetic order, or give one to a crystal that really has none.", "A U can give moments to a compound with one d electron that really has none, as it does the metal SrVO₃, and VO₂, whose ions really pair."], "caution": "Some of these results are doubtful; see the notes after them.", "structure": {"cell": {"a": 7.177, "b": 11.442, "c": 5.149, "beta": 130.15}, "sites": [["Pr", "4e", 0, 0.1322, 0.25], ["Mo", "4e", 0, 0.5979, 0.25], ["O", "8f", 0.1381, 0.2974, 0.6427], ["O", "8f", 0.2334, 0.4658, 0.19]], "relaxed_in": "r²SCAN+U (U = 2.7 eV on Mo)", "starting_structure": "a calculated one from the Alexandria database"}, "values": {"electron_mass_mₑ": 1.1, "electron_masses_by_direction_mₑ": {"at 15° from the normal to the ab plane": 0.77, "along b": 1.2, "at 15° from a": 1.9}, "electron_density_of_states_mass_mₑ": 1.2, "effective_density_of_conduction_states_at_300_K_per_cm3": 3.1e+19, "distance_to_the_next_conduction_band_of_its_spin_eV": 0.76, "hole_mass_mₑ": 14, "hole_masses_by_direction_mₑ": {"at 19° from a": 9.7, "along b": 16, "at 19° from the normal to the ab plane": 20}, "hole_density_of_states_mass_mₑ": 13, "effective_density_of_valence_states_at_300_K_per_cm3": 1.2e+21, "distance_to_the_next_valence_band_of_its_spin_eV": 0.04}, "ground_state": {"method": "r²SCAN+U", "program": "our DFT code", "energy_above_hull_meV_per_atom": 0, "magnetic_order_without_4f_moments": "antiferromagnetic"}, "notes_on_the_results": {"notes": ["The magnetic cell is twice as large as the crystal's primitive cell. That folds the bands, so the next band can be the same one, brought from another wavevector.", "The remaining notes are on the crystal's structure and ground state.", "A U works against bonds between atoms of Mo or W, and favours moments in their place: in our tests with r²SCAN, it removed the pairs of MoO₂'s measured structure, and took the real La₂Mo₂O₇ from 9 to 67 meV per atom above the hull. Here such atoms have moments and lie near enough to bond, so those moments, the structure and any gap may be false, and the crystal may seem more stable than it is."], "on_the_method": {"known_error": "We have no test on magnets or on bands as narrow as its holes', whose masses depend strongly on the functional and the U, and whose real carriers often hop as small polarons."}}, "run_times": {"this_property": ["Our DFT code, r²SCAN+U single point with band energies, 6 runs (24 atoms, 128 k-points, spin-polarised): from 22 s (bands at 86 k-points) to 2.3 min (bands at 307 k-points) on 16 vCPUs, summing to 6.9 min.", "BoltzTraP2, band interpolation and Boltzmann transport (24 atoms, 6 bands, 605 irreducible k-points): 12 s on 4 vCPUs (AMD EPYC).", "Together these used 1.9 vCPU-hours."]}}